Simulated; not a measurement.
{"property": "adsorption energy", "adsorbate": "HfI4", "adsorbate_name": "hafnium tetraiodide", "adsorbate_formula": "HfI4", "surface": "bare α-Al₂O₃(0001)", "series": ["Adsorption of compounds of Hf on bare α-Al₂O₃(0001), changing the ligands", "Adsorption of the compounds MI4 on bare α-Al₂O₃(0001), changing the central atom M", "Adsorption of HfI4 on bare oxides, changing the oxide", "Adsorption of HfI4 on α-Al₂O₃(0001), changing how the surface is ended"], "definition": "The energy of the slab with one adsorbate, less those of the relaxed clean slab and the free adsorbate, so that a negative one means binding. It has no zero-point, thermal or spin–orbit term.", "method": "Plane-wave PAW DFT, with a dipole correction and Gaussian smearing of 0.01 eV, extrapolated to none. r²SCAN+rVV10 relaxed the slabs at a cutoff of 570 eV with the Γ point. rev-vdW-DF2, RPBE-D3, HSE06-D3 and ωB97M-V are self-consistent single points on those structures, at 510 eV (570 for ωB97M-V). D3 is the dftd3 library's, with zero damping for RPBE and Becke–Johnson damping for HSE06. The free adsorbate is in a box, at Γ. The DFT code's cutoffs are the middle of a smooth edge, and its single points have its search for lower electronic states. The slab's runs have no spin, and that with the adsorbate was tested for a magnetic state.", "slab": "The slab was cut from the bulk crystal, with 4 Al–O₃–Al layers, of which the lowest is held. Its back is bare and relaxed. Its cell has 56 Al and 84 O, and one adsorbate on one side, which is 0.73 per nm².", "search": "The learned potential PET-MAD with D3 and another learned potential proposed poses from 208 starts and 48 further moves. DFT took a few steps in 16 trials, and went on to relax 6. The search was for the whole molecule, and didn't look for its reactions, whose products may lie much lower. Starts were put in contact, so a barrier may lie between the gas and a structure here.", "known_errors": "Against 25 measured energies of small molecules on bare MgO, TiO₂ and ZnO, r²SCAN+rVV10 passed our check. It missed them by 0.12 eV on average (20% of their mean), always binding too strongly, and changes between like cases by 0.08 eV (23%). The other methods' errors in the energies were 9% in rev-vdW-DF2, 17% in RPBE-D3, 24% in HSE06-D3 and 19% in ωB97M-V. None of those adsorbates had Hf or I, so this case counts as unchecked. In 76 adsorptions of molecules on silicon and, less often, its oxide and nitride, mostly weak ones, the mean differences from our values corrected to CCSD(T) were 8% (0.05 eV) for r²SCAN+rVV10, 10% for rev-vdW-DF2, 12% for ωB97M-V, 15% for RPBE-D3 and 17% for HSE06-D3. In 70 random cases, two searches that were at least as thorough as this one differed by over 0.05 eV in five (by up to 1.2 eV, or about 50%), and in a sixth only one of them found a minimum with the molecule whole. So a lower structure is missed in a few per cent or more. In 25 cases, 1.3 to 2 times the area moved the energy by 0.02 eV on average (1%), and 0.19 at most. In 27 cases on nine crystalline faces, a slab half as thick again moved it by 0.01 eV on average (1%) and 0.08 at most, but on rutile TiO₂(110) the thickness moved it by up to 0.3 eV (12%).", "adsorption_energy_eV": {"r²SCAN+rVV10": -4.04, "rev-vdW-DF2": -3.68, "RPBE-D3": -3.67, "HSE06-D3": -4.74, "ωB97M-V": -4.36}, "agreement": "The 5 functionals agree on the sign. They span 1.07 eV, or 26% of r²SCAN+rVV10's value.", "lower_product_from_another_start": {"about": "So in r²SCAN+rVV10 the whole adsorbate is at best metastable. The barrier to this wasn't calculated and may be high, and other products may lie lower.", "binding": "It is split into HfI3 (bonded to the surface's Al and O) and I (bonded to the surface's Al). Within the adsorbate 1 Hf–I bond opened.", "energy_from_the_same_zero_eV": {"r²SCAN+rVV10": -5.23, "rev-vdW-DF2": -4.78, "RPBE-D3": -4.81, "HSE06-D3": -5.88, "ωB97M-V": -5.42}}, "log10_of_the_desorption_rate_per_s": {"about": "Only an estimate, which takes the binding energy for the barrier. Its prefactor of 1e16 per second is assumed, and could be off by two or three powers of ten. Each 0.1 eV of error in the energy is about another, and r²SCAN+rVV10 mostly binds too strongly, so the true rate is probably higher, and may lie outside the range. A reaction may come first.", "150 °C": {"r²SCAN+rVV10": -32, "range_over_the_functionals": [-40, -28]}, "300 °C": {"r²SCAN+rVV10": -20, "range_over_the_functionals": [-26, -16]}}, "in_r²SCAN+rVV10": {"geometry": {"about": "A bond here is a distance within 0.4 Å of the sum of two covalent radii, or 0.3 Å with H.", "binding": "Its Hf is bonded to 3 O of the surface; 3 of its I are each bonded to 1 Al of the surface.", "bonds_to_the_surface": {"adsorbate Hf (which had bonds to 4 I) to surface O (which had bonds to 3 Al)": {"ang": [2.08, 2.11, 2.25], "bond_index_ICOBI": [0.59, 0.56, 0.41]}, "adsorbate I (which had bonds to 1 Hf) to surface Al (which had bonds to 3 O)": {"ang": [2.62, 2.64, 2.66], "bond_index_ICOBI": [0.66, 0.66, 0.66]}}, "height_of_its_lowest_Hf_over_the_outermost_Al_and_O_ang": 1.61, "its_most_changed_bonds_free_and_adsorbed_ang": {"Hf–I": [[2.661, 3.013], [2.661, 3.007], [2.661, 2.975], [2.661, 2.887]]}, "largest_move_in_the_slab_but_for_H_ang": {"Al": 0.44}, "shortest_distance_to_its_periodic_images_ang": 7.45}, "parts_of_the_energy_eV": {"straining_the_slab": 3.15, "straining_the_adsorbate": 4.29, "joining_the_two_in_those_shapes": -11.48}, "rVV10's_term_within_the_whole_eV": -0.84, "bader_charges_e": {"net_on_the_adsorbate's_atoms": -0.21, "at_its_closest_bonds_before_and_after": {"adsorbate Hf (which had bonds to 4 I)": [2.0, 2.38], "surface O (which had bonds to 3 Al)": [-1.71, -1.61], "adsorbate I (which had bonds to 1 Hf)": [-0.5, -0.67], "surface Al (which had bonds to 3 O)": [2.55, 2.53]}}, "dipole_of_the_free_adsorbate_debye": 0.01, "shift_of_the_vacuum_level_on_adsorption_eV": 0.52, "vibrations": {"about": "Harmonic and unscaled. The slab is fixed but for atoms bonded to the adsorbate (unless 6.5 or more times as heavy as their partner), so some modes are partly the slab's. The zero-point change is with all of it fixed. The adsorbed list has only modes with over 12% of their kinetic energy on the adsorbate, so it may lack the Hf–O and Al–I stretching against the surface, in which mostly the slab's lighter atom moves. Modes against the surface are rough, and those under 100 cm⁻¹ aren't listed.", "free_per_cm": [218, 217, 217, 166], "adsorbed_per_cm": [145, 142, 139, 111, 110, 106, 102], "change_of_zero_point_energy_on_adsorption_eV": 0.03}, "structure": {"about": "In Å, from the slab's nearest atom, with z along the outward normal.", "cell_ang": [[12.576, 0.0, 0.0], [-6.288, 10.891, 0.0], [0.0, 0.0, 28.0]], "adsorbate": ["Hf 0.42 -1.30 1.57", "I -0.31 -3.81 2.97", "I -2.19 -0.42 2.78", "I 1.08 1.17 2.92", "I 3.08 -1.87 2.86"], "nearest_atoms_of_the_slab": ["O 0.00 0.00 0.00", "O 1.69 -1.91 -0.01", "O -0.77 -2.38 0.00", "Al -0.59 -4.13 0.38", "Al 3.18 -0.94 0.39", "Al -1.64 0.67 0.41", "Al 0.30 -1.48 -1.47", "O -2.74 -0.43 -0.28", "O 0.82 2.63 -0.14", "O 4.64 -1.55 -0.19", "O 2.73 0.63 -0.15", "O 0.96 -4.61 -0.17", "Al 1.22 1.11 -0.99", "O 3.62 -3.94 -0.12", "O -1.86 -5.13 -0.14", "Al 2.11 -3.54 -1.00", "Al -2.36 -1.99 -1.01"]}}, "orbital_levels_from_the_vacuum_eV": {"about": "A thin slab's edges differ from a thick crystal's, and may be those of either face. An empty level within 1.2 eV of the vacuum is left out.", "r²SCAN+rVV10": {"clean_slab_over_the_whole_zone": {"highest_filled": -6.63, "lowest_empty": -1.29}, "free_adsorbate": {"highest_filled": -7.1, "lowest_empty": -3.16}, "with_the_adsorbate_on_the_mesh": {"highest_filled": -5.88, "lowest_empty": -3.49, "shares_of_those_on_the_adsorbate": [0.94, 0.8]}}, "HSE06": {"clean_slab_over_the_whole_zone": {"highest_filled": -7.37}, "free_adsorbate": {"highest_filled": -7.51, "lowest_empty": -2.93}, "with_the_adsorbate_on_the_mesh": {"highest_filled": -6.26, "lowest_empty": -3.15, "shares_of_those_on_the_adsorbate": [0.95, 0.79]}}}, "runs_below": "They are those on the slab with its adsorbate, and any that ran out of memory. The references' had like inputs, and are left out with their warnings. The first steps were stopped after six on purpose, which the DFT code can call a failure.", "run_times": ["relaxations with a learned potential, and not DFT (145 atoms): 25 s on one shared H100.", "search for poses with the learned potential PET-MAD-S 1.6.0 and D3 (145 atoms): 1,217 s on 16 vCPUs (AMD EPYC).", "r²SCAN+rVV10 first steps from several poses in the DFT code, 5 runs (145 atoms): 199 to 468 s each on 8 vCPUs (AMD EPYC, Intel Xeon).", "r²SCAN+rVV10 relaxation, 4 runs (145 atoms): 150 to 195 s each on 8 vCPUs (AMD EPYC).", "r²SCAN+rVV10 forces at displaced structures, for vibrations, in the DFT code (145 atoms): 2,792 s on 8 vCPUs (AMD EPYC).", "r²SCAN+rVV10 single point, 2 runs (145 atoms): 180 to 343 s each on 8 vCPUs (AMD EPYC).", "rev-vdW-DF2 and RPBE single points, 2 runs (145 atoms): 69 to 74 s each on 8 vCPUs (AMD EPYC).", "HSE06 single point, 2 runs (145 atoms): 16 to 23 s each on one H200.", "ωB97M-V single point, 2 runs (145 atoms): 24 to 28 s each on one H200."]}